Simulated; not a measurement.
{"formula": "CaFeO3", "space_group": "Pnma", "property": "vacancy", "of": {"defect": "Fe vacancy", "charge": 0}, "method": {"name": "r²SCAN+U (U = 2.5 eV on Fe) supercell, relaxed in a fixed cell", "program": "dft", "known_error": ""}, "notes": ["It is in a ferromagnetic supercell of 80 atoms that repeats every 10.6 Å.", "No start put an electron or a hole on a chosen atom, so a lower state in which one is trapped may have been missed.", "With a U, the energy of elemental Fe has a shift that is fitted to measured formation enthalpies.", "In the compound the chemical potential of Fe is at most its element's, and wherever it is lower, the vacancy costs less by as much.", "The remaining notes are on the crystal's structure and ground state.", "The measured crystal that matches it was made under high pressure, and may be only metastable at normal pressure.", "r²SCAN+U can choose the wrong magnetic order, or give one to a crystal that really has none."], "caution": "The crystal's structure or ground state is in some doubt; see the notes after the results.", "values": {"formation_energy_with_its_atom_put_in_its_element_eV": 6.73, "the_same_with_no_atom_moved_eV": 8.54, "element_as": "Fe's fitted energy", "change_of_net_moment_muB": -6.0}, "structure": {"cell": {"a": 5.363, "b": 7.522, "c": 5.313}, "sites": [["Ca", "4c", 0.0399, 0.25, 0.4922], ["Fe", "4a", 0, 0, 0], ["O", "4c", 0.4864, 0.25, 0.5696], ["O", "8d", 0.2129, 0.5365, 0.7128]], "relaxed_in": "r²SCAN+U (U = 2.5 eV on Fe)", "starting_structure": "a measured one from the Crystallography Open Database"}, "ground_state": {"method": "r²SCAN+U", "program": "dft", "energy_above_hull_meV_per_atom": 0, "magnetic_order": "ferromagnetic"}, "notes_on_the_results": {"notes": ["Relaxing moves the nearest atoms: 6 O by between 0.45 Å inwards and 0.25 Å outwards. That counts only the distance from the site, and the whole move is up to 1.19 Å. The distances that shorten by 0.4 Å or more, to under 3.6 Å, are 1 O–O from 2.72 to 1.33 Å, 1 Ca–O from 4.38 to 3.37 Å, 1 Fe–O from 3.95 to 2.94 Å, 1 O–O from 3.30 to 2.73 Å, 1 O–O from 3.92 to 3.04 Å and 1 O–O from 3.84 to 3.27 Å.", "A learned potential (PET-OMat) gave DFT its first guess. It also pushed the atoms around this vacancy to look for other minima, and the lowest that it reached in that way led DFT to the form that counts. Such a search can miss a still lower one. Also relaxed: the same site from its first guess, 0.06 eV higher (its largest move is O's 0.22 Å).", "The remaining notes are on the crystal's structure and ground state.", "The crystal comes out as a metal with its U, which suits insulators: a U favours moments, and an order of charges or orbitals that would open a gap can be missed."]}, "run_times": {"this_property": ["The learned potential PET-OMat, relaxations of a supercell with a vacancy (79 atoms, 1 defect position): 77 s on 16 vCPUs (AMD EPYC).", "r²SCAN+U relaxation in a fixed cell, 3 runs (16 k-points, spin-polarised): from 1.8 min (79 atoms, 5 steps) to 4.8 min (79 atoms, 9 steps) on 16 vCPUs (AMD EPYC), summing to 9.3 min.", "r²SCAN+U single point, 5 runs (spin-polarised): from 46 s (20 atoms, 768 k-points) to 16 min (79 atoms, 192 k-points) on 16 vCPUs (AMD EPYC), summing to 27 min.", "r²SCAN+U single point (20 atoms, 64 k-points, spin-polarised): 29 s on 4 vCPUs (AMD EPYC).", "Together these used 10 vCPU-hours.", "Its runs, timed or not, include those on the perfect crystal, but not any shared ones behind its element's energy."]}}